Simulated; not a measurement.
{"formula": "Tm2Al3Si2", "space_group": "C2/m", "property": "electric field gradients and quadrupole couplings", "method": {"name": "r²SCAN", "program": "our DFT code", "known_error": "In our tests on 74 crystals, 83 quadrupole couplings of various elements lay typically 10% from the measured ones, and within 25% four times in five, though small ones can be far off."}, "notes": ["The gradients are for atoms at rest. Vzz is the tensor's principal value of largest size. A coupling is the size of eQVzz/h, for the isotope's tabulated quadrupole moment Q (Stone, IAEA, INDC(NDS)-0833, 2021). A site's number counts its element's sites in the structure's order.", "In our tests on five metals of lanthanides with 4f in the core, each relaxed in both codes, our DFT code's and VASP's gradients at atoms other than the lanthanide and Pt differed by up to a quarter, and small ones and their asymmetries by more.", "Any hyperfine field from the 4f moments of Tm is left out.", "The remaining notes are on the crystal's structure and ground state.", "Tm is calculated as trivalent, with its 4f electrons held in the core, so their moment and levels are left out. Its PAW file is pslibrary's, regenerated with an added f projector that was set by agreement with VASP."], "caution": "Some of these results are doubtful; see the notes after them.", "values": {"sites": {"Tm": {"Vzz_1e21_V_per_m2": null}, "Al1": {"Vzz_1e21_V_per_m2": 1.97, "asymmetry": 0.84, "Vzz_axis": "at 46° to its shortest bond (to Si)", "isotope": "27Al", "quadrupole_coupling_size_MHz": 6.99, "highest_NQR_line_MHz": 1.9}, "Al2": {"Vzz_1e21_V_per_m2": -0.74, "asymmetry": 0.47, "Vzz_axis": "at 89° to its shortest bond (to Si)", "isotope": "27Al", "quadrupole_coupling_size_MHz": 2.61, "highest_NQR_line_MHz": 0.754}, "Si": {"Vzz_1e21_V_per_m2": 1.95, "asymmetry": 0.58}}}, "structure": {"cell": {"a": 10, "b": 3.994, "c": 6.53, "beta": 100.5}, "sites": [["Tm", "4i", 0.3807, 0, 0.6774], ["Al", "2a", 0, 0, 0], ["Al", "4i", 0.306, 0, 0.1321], ["Si", "4i", 0.0934, 0, 0.6396]], "relaxed_in": "r²SCAN", "starting_structure": "a measured one from the Crystallography Open Database"}, "ground_state": {"method": "r²SCAN", "program": "our DFT code", "energy_above_hull_meV_per_atom": 0, "magnetic_order_without_4f_moments": "none"}, "notes_on_the_results": {"notes": ["In 10²¹ V/m², Vzz comes out as −5.94 (asymmetry 0.60) at Tm. That isn't given as a value, since the 4f electrons are frozen as a round shell, which leaves out their own gradient.", "By Löwdin's projections, Al1's p orbital along the axis of Vzz holds 0.57 electrons, and the two across it 0.72 each on average; Al2's p orbital along the axis of Vzz holds 0.81 electrons, and the two across it 0.68 each on average. These counts move charge from anions to cations, so they compare only between sites with like neighbours, and to about 0.03 electron. In our tests an imbalance of under 0.2 electron followed the gradient poorly.", "At Si, a coarser mesh of k-points may change the gradient by up to a quarter, or by 0.04 × 10²¹ V/m² where it is small.", "Where the asymmetry is near 1, Vzz's sign and axis say little."]}, "run_times": {"this_property": ["Our DFT code, r²SCAN single point with electric field gradients, 2 runs (7 atoms): 10 s (1,600 k-points) and 15 s (3,600 k-points) on 16 vCPUs (AMD EPYC).", "Our DFT code, r²SCAN single point (7 atoms, 784 k-points): 8 s on 16 vCPUs (AMD EPYC).", "Together these used 8.8 vCPU-minutes."]}}